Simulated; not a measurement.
{"formula": "Ba4OS3", "space_group": "Pmm2", "property": "infrared spectrum", "method": {"name": "r²SCAN+rVV10, from the harmonic vibrations at Γ and the Born charges, with the response to a field in r²SCAN", "program": "dft", "known_error": "In our tests of r²SCAN on 200 measured infrared and Raman lines of 41 crystals, half of the frequencies were within 1.6% and nine in ten within 7%, soft ones worst, but no intensity was compared with a measurement."}, "notes": ["By symmetry, the optical modes are 2A2, seen in Raman spectra alone; and 7A1 + 5B1 + 7B2, seen in both Raman and infrared spectra.", "Only a few kinds of bond are examined in naming a mode's motion, so it may also stretch others.", "The lines are at their harmonic, transverse frequencies, and a negative one is imaginary. Stability away from Γ wasn't calculated. Intensities are areas, averaged over directions and for a mole of the formula as it's written. A relative one has the largest as 100, and is null where symmetry forbids the line. Brackets give the direction of the field that is absorbed. Only the main shares of the kinetic energy are given.", "The remaining notes are on the crystal's structure and ground state.", "The gap in r²SCAN+rVV10 is typically 20 to 30% too narrow, by our tests."], "caution": "Some of these results are doubtful; see the notes after them.", "structure": {"cell": {"a": 4.336, "b": 8.769, "c": 6.343}, "sites": [["Ba", "1a", 0, 0, 0], ["Ba", "1b", 0, 0.5, 0.0538], ["Ba", "2h", 0.5, 0.2233, 0.5493], ["O", "1a", 0, 0, 0.603], ["S", "1b", 0, 0.5, 0.5554], ["S", "2h", 0.5, 0.2456, 0.0562]], "relaxed_in": "r²SCAN+rVV10", "starting_structure": "a calculated one from the Open Quantum Materials Database"}, "values": {"infrared_active_lines": 19, "strongest_line_cm-1": null, "as_calculated_for_the_unstable_structure": {"strongest_line_cm-1": 163, "its_intensity_km_per_mol": 733, "total_intensity_km_per_mol": 3604, "highest_polar_longitudinal_frequency_cm-1": 327, "lines": [{"frequency_cm-1": -53, "symmetry": "B1 (∥ a)", "relative_intensity": 80, "raman_active": true, "kinetic_energy": "O 67%, Ba 30%", "motion": "stretches Ba–O"}, {"frequency_cm-1": 36, "symmetry": "A2", "relative_intensity": null, "raman_active": true, "kinetic_energy": "Ba 100%"}, {"frequency_cm-1": 55, "symmetry": "B2 (∥ b)", "relative_intensity": 12, "raman_active": true, "kinetic_energy": "Ba 90%"}, {"frequency_cm-1": 69, "symmetry": "B1 (∥ a)", "relative_intensity": 8, "raman_active": true, "kinetic_energy": "Ba 70%, O 16%"}, {"frequency_cm-1": 74, "symmetry": "A1 (∥ c)", "relative_intensity": 0, "raman_active": true, "kinetic_energy": "Ba 93%"}, {"frequency_cm-1": 75, "symmetry": "B2 (∥ b)", "relative_intensity": 14, "raman_active": true, "kinetic_energy": "Ba 77%, S 17%"}, {"frequency_cm-1": 98, "symmetry": "B1 (∥ a)", "relative_intensity": 3, "raman_active": true, "kinetic_energy": "Ba 90%"}, {"frequency_cm-1": 103, "symmetry": "A1 (∥ c)", "relative_intensity": 1, "raman_active": true, "kinetic_energy": "Ba 98%"}, {"frequency_cm-1": 105, "symmetry": "B2 (∥ b)", "relative_intensity": 70, "raman_active": true, "kinetic_energy": "S 41%, O 38%, Ba 21%", "motion": "stretches Ba–O"}, {"frequency_cm-1": 118, "symmetry": "A1 (∥ c)", "relative_intensity": 2, "raman_active": true, "kinetic_energy": "Ba 93%"}, {"frequency_cm-1": 129, "symmetry": "B2 (∥ b)", "relative_intensity": 3, "raman_active": true, "kinetic_energy": "Ba 87%"}, {"frequency_cm-1": 137, "symmetry": "B1 (∥ a)", "relative_intensity": 11, "raman_active": true, "kinetic_energy": "S 81%"}, {"frequency_cm-1": 163, "symmetry": "A1 (∥ c)", "relative_intensity": 100, "raman_active": true, "kinetic_energy": "S 79%, Ba 21%"}, {"frequency_cm-1": 169, "symmetry": "B2 (∥ b)", "relative_intensity": 3, "raman_active": true, "kinetic_energy": "S 83%, Ba 17%"}, {"frequency_cm-1": 188, "symmetry": "A1 (∥ c)", "relative_intensity": 1, "raman_active": true, "kinetic_energy": "S 93%"}, {"frequency_cm-1": 197, "symmetry": "B1 (∥ a)", "relative_intensity": 61, "raman_active": true, "kinetic_energy": "S 80%, Ba 20%"}, {"frequency_cm-1": 199, "symmetry": "B2 (∥ b)", "relative_intensity": 56, "raman_active": true, "kinetic_energy": "S 81%, Ba 18%"}, {"frequency_cm-1": 202, "symmetry": "A2", "relative_intensity": null, "raman_active": true, "kinetic_energy": "S 100%"}, {"frequency_cm-1": 242, "symmetry": "B2 (∥ b)", "relative_intensity": 8, "raman_active": true, "kinetic_energy": "O 52%, S 41%", "motion": "stretches Ba–O"}, {"frequency_cm-1": 243, "symmetry": "A1 (∥ c)", "relative_intensity": 24, "raman_active": true, "kinetic_energy": "S 68%, O 28%"}, {"frequency_cm-1": 270, "symmetry": "A1 (∥ c)", "relative_intensity": 34, "raman_active": true, "kinetic_energy": "O 68%, S 31%", "motion": "stretches Ba–O"}]}}, "ground_state": {"method": "r²SCAN+rVV10", "program": "dft", "energy_above_hull_meV_per_atom": 87, "magnetic_order": "none"}, "notes_on_the_results": {"notes": ["No line or strength counts as a value, since the structure is unstable.", "The Born charges, as means over directions and each element's atoms, are 2.56 for Ba, −2.68 for O and −2.52 for S.", "An imaginary frequency means that in r²SCAN+rVV10 the crystal would distort along that vibration. Moving the atoms along the vibration at 53i cm⁻¹ would lower the space group to Pm.", "The remaining notes are on the crystal's structure and ground state.", "The crystal's relaxation began in space group Pm with 8 atoms in the primitive cell, and ended within 0.03 Å of the higher symmetry of space group Pmm2."]}, "run_times": {"this_property": ["r²SCAN+rVV10 finite-difference Γ-point phonons with their ground state (8 atoms, 72 k-points): 86 s on 16 vCPUs (Intel Xeon).", "r²SCAN DFPT permittivity and Born charges with their ground state (8 atoms, 72 k-points, further k-points of its own for the field's response): 17 s on 16 vCPUs (Intel Xeon).", "Together these used 27 vCPU-minutes."]}}